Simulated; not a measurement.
{"title": "NH₃(g) → NH₂* + H*, at neighbouring atoms of two dimers in one row (bare Si and bare Si) on Si(001)-2×1", "sort": "dissociative adsorption", "process": "epitaxy on Si from the vapour, or its doping, pretreatment or contamination", "equation": "NH₃(g) → NH₂* + H*", "surface": "Si(001)-2×1: rows of dimers, eight to a cell. It is clean. The site is neighbouring atoms of two dimers in one row (Si and Si), which are bare. In the equation, * marks a group on the surface.", "molecules": ["ammonia"], "series": [{"series": "dissociative adsorption, as the reaction changes (crystal: Si; face: (001)-2×1; cover of the other sites: none; at neighbouring atoms of two dimers in one row (bare Si and bare Si))", "what_changes": "the reaction", "here": "NH₃(g) → NH₂* + H*"}, {"series": "dissociative adsorption, as the site changes (reaction: NH₃(g) → NH₂* + H*; crystal: Si; face: (001)-2×1; cover of the other sites: none)", "what_changes": "the site", "here": "at neighbouring atoms of two dimers in one row (bare Si and bare Si)"}, {"series": "dissociative adsorption, as the crystal changes (reaction: NH₃(g) → NH₂* + H*; face: (001)-2×1; cover of the other sites: none; site: neighbouring atoms of two dimers in one row)", "what_changes": "the crystal", "here": "Si, at neighbouring atoms of two dimers in one row (bare Si and bare Si)"}, {"series": "dissociative adsorption, as the cover of the other sites changes (reaction: NH₃(g) → NH₂* + H*; crystal: Si; face: (001)-2×1; at neighbouring atoms of two dimers in one row (bare Si and bare Si))", "what_changes": "the cover of the other sites", "here": "none"}, {"series": "dissociative adsorption, as the site's atoms change (reaction: NH₃(g) → NH₂* + H*; crystal: Si; face: (001)-2×1; cover of the other sites: none; site: neighbouring atoms of two dimers in one row)", "what_changes": "the site's atoms", "here": "at neighbouring atoms of two dimers in one row (bare Si and bare Si)"}], "method": {"slab": "The slab has 7 atomic layers, and was built at the bulk's r²SCAN+rVV10 lattice constants. Its lowest two layers are held, as is the underside's ending of H. The top's reconstruction and cover were chosen, and weren't tested against others. For this record DFT relaxed all but the 64 held atoms of the slab's 144 (Si₁₁₂H₃₂), in a periodic cell of 15.37 by 15.37 Å at 90° (2.36 nm²) that is 25 Å high.", "dft": "Plane-wave PAW DFT in our DFT code, with a cutoff of 510 eV (around which the plane waves fade out), the single k-point (0.25, 0.25), Gaussian smearing of 0.02 eV and a dipole correction. Each gas is one molecule in a box, at the same cutoff. Structures were converged on r²SCAN+rVV10's own forces, to 0.03 eV/Å unless a doubt says otherwise, by our optimiser, in which a learned potential only chooses the next point. Each energy is then a single point with a search for lower electronic states, magnetic ones included. The values in HSE06-D3(BJ), rev-vdW-DF2 and RPBE are such single points on r²SCAN+rVV10's structures, and not those methods' own minima or saddles. RPBE has no dispersion term, so can put a state that dispersion binds, as it does a large adsorbed molecule, far too high.", "search": "Paths were searched with the potential PET-MAD (PET-MAD-S 1.6, learned from r²SCAN without spin), with D3(BJ) added. From 2 choices of reacting atoms it relaxed 97 poses with the bonds half made, tried to climb from 3 of them to saddles, and drove the bonds from 10 other starts, and found 13 paths, repeats included. 2 of the lowest paths were then tried in DFT. The record gives one that runs downhill from the gas if there is one, and otherwise the lowest, preferring those without side reactions. Each saddle has a negative curvature in DFT, and was followed down on both sides. A lower path, or another reaction altogether, may exist. Any barrier between the gas and the path's start wasn't searched for in DFT.", "zero_point_terms": "They are harmonic, from the vibrations of 11 atoms at and around the reacting bonds, with all the others held. Each is for r²SCAN+rVV10's own states, and needn't suit a method whose value is between others.", "warnings": "The optimiser's points go through the program's interface for dynamics, which can warn of a trajectory's energy whenever the search jumps to an unrelated structure. A real change of electronic state at a given structure shows against its single point, and is then listed as a doubt."}, "known_errors": ["This sort of step missed our check against measurements. Against 3 measured activation energies of hydrides' and HCl's sticking on Si(001) and Ge(001), with zero-point terms added and the lowest of our mechanisms for each, r²SCAN+rVV10 was off by 0.33 eV on average (98% of their mean size), and too low in each. On the same structures the error was 0.26 eV (77%) in HSE06-D3(BJ), 0.21 eV (62%) in rev-vdW-DF2, 0.19 eV (57%) in RPBE. An apparent activation energy of sticking is only a rough measure of the saddle's energy from the gas.", "In 94 random steps of this kind, a second search with two to four times the tries found a path more than 0.1 eV lower, or one with no barrier, in 6, where barriers averaged 1.0 eV. Six slower ones hadn't ended, and neither search can find a mechanism that wasn't among its routes.", "On our structures, mostly of non-metals, VASP's single points repeated 133 of r²SCAN+rVV10's barriers to 0.008 eV on average (1% of their mean size), and 159 reaction energies to 0.012 eV (1%). A finer k-mesh moved such values by under 0.01 eV on average (under 1%), and by 0.17 eV at most.", "Energies are electronic ones, extrapolated to no smearing, with no zero-point, thermal or entropy terms and no spin–orbit coupling. They hold for this slab and coverage, and the slab's size wasn't varied for this case."], "doubts": ["Some of these results are doubtful; see the notes after them."], "reacting_bonds": {"site_and_mechanism": "NH₂ goes to a surface Si atom and H to the other", "bonds_to_form": ["N145–Si11", "H146–Si15"], "bonds_to_break": ["N145–H146"]}, "outcome": "One saddle was found on the path.", "values": [{"quantity": "barrier", "definition": "The energy of the saddle less that of the adsorbed complex. The path itself starts 0.06 eV above the latter, and no barrier between those two was calculated.", "eV": {"r²SCAN+rVV10": 0.88, "HSE06-D3(BJ)": 1.05, "rev-vdW-DF2": 0.82, "RPBE": 0.89}, "agreement": "The slab's 3 methods with dispersion span 0.23 eV, or 26% of r²SCAN+rVV10's value.", "zero_point_term_to_add_eV": {"r²SCAN+rVV10": -0.2}}, {"quantity": "saddle's energy from the gas", "definition": "The energy of the saddle less that of the reactants apart. It's negative where the saddle lies below the gas's level.", "eV": {"r²SCAN+rVV10": -0.77, "HSE06-D3(BJ)": -0.61, "rev-vdW-DF2": -0.65, "RPBE": -0.2}, "agreement": "The slab's 3 methods with dispersion agree on the sign, and span 0.16 eV, or 21% of r²SCAN+rVV10's value. RPBE, without dispersion, has the same sign as r²SCAN+rVV10.", "zero_point_term_to_add_eV": {"r²SCAN+rVV10": -0.04}}, {"quantity": "reverse barrier", "definition": "The energy of the saddle less that of the path's end.", "eV": {"r²SCAN+rVV10": 1.43, "HSE06-D3(BJ)": 1.42, "rev-vdW-DF2": 1.09, "RPBE": 1.18}, "agreement": "The slab's 3 methods with dispersion span 0.34 eV, or 24% of r²SCAN+rVV10's value.", "zero_point_term_to_add_eV": {"r²SCAN+rVV10": -0.03}}, {"quantity": "adsorption energy", "definition": "The energy of the adsorbed complex less that of the reactants apart. It's negative where the gas binds, before it reacts. Only places near the reacting sites were searched.", "eV": {"r²SCAN+rVV10": -1.66, "HSE06-D3(BJ)": -1.65, "rev-vdW-DF2": -1.47, "RPBE": -1.09}, "agreement": "The slab's 3 methods with dispersion agree on the sign, and span 0.19 eV, or 11% of r²SCAN+rVV10's value. RPBE, without dispersion, has the same sign as r²SCAN+rVV10.", "zero_point_term_to_add_eV": {"r²SCAN+rVV10": 0.15}}, {"quantity": "reaction energy", "definition": "The energy of the path's end less that of the reactants apart. It's negative where the step releases energy. The product is the minimum in which this path ends, relaxed again from a start with unpaired spins, and may not be the lowest.", "eV": {"r²SCAN+rVV10": -2.2, "HSE06-D3(BJ)": -2.03, "rev-vdW-DF2": -1.75, "RPBE": -1.38}, "agreement": "The slab's 3 methods with dispersion agree on the sign, and span 0.45 eV, or 20% of r²SCAN+rVV10's value. RPBE, without dispersion, has the same sign as r²SCAN+rVV10.", "zero_point_term_to_add_eV": {"r²SCAN+rVV10": -0.01}}], "rate_constants": {"about": "log₁₀ of rates in s⁻¹ over one saddle at one site, by harmonic transition-state theory. Each takes its method's energies, and r²SCAN+rVV10's quantum vibrations of the atoms that the zero-point terms cover, with those under 50 cm⁻¹ raised to that. The spread is that of the methods with dispersion. It isn't the whole error, since tunnelling, other paths, anharmonic motion and the other atoms' entropy are left out. None is given where a barrier is too low for the theory, or from a molecule that the method binds by under 3kT. They haven't been checked against measurements, and aren't rates of growth or etching.", "tables": [{"of": "From the gas over the saddle. It's for a free site and an ideal gas at 1 Torr, and holds while adsorbed molecules mostly desorb again. None is given where they would mostly fill the site.", "rates": [{"celsius": 1000, "log10_per_second": {"r²SCAN+rVV10": null, "HSE06-D3(BJ)": 4.5, "rev-vdW-DF2": 4.7, "RPBE": 2.9}}]}, {"of": "From the adsorbed complex over the saddle. The molecule can desorb instead, so this doesn't rank gases by how readily they react.", "rates": [{"celsius": 400, "log10_per_second": {"r²SCAN+rVV10": 7.1, "HSE06-D3(BJ)": 5.9, "rev-vdW-DF2": 7.5, "RPBE": 7.1}, "spread_in_decades": 1.6}, {"celsius": 600, "log10_per_second": {"r²SCAN+rVV10": 8.3, "HSE06-D3(BJ)": 7.4, "rev-vdW-DF2": 8.7, "RPBE": 8.3}, "spread_in_decades": 1.3}, {"celsius": 800, "log10_per_second": {"r²SCAN+rVV10": 9.1, "HSE06-D3(BJ)": 8.4, "rev-vdW-DF2": 9.4, "RPBE": 9.1}, "spread_in_decades": 1.0}, {"celsius": 1000, "log10_per_second": {"r²SCAN+rVV10": 9.7, "HSE06-D3(BJ)": 9.0, "rev-vdW-DF2": 9.9, "RPBE": 9.7}, "spread_in_decades": 0.9}]}, {"of": "Backwards from the path's end over the saddle.", "rates": [{"celsius": 400, "log10_per_second": {"r²SCAN+rVV10": 1.5, "HSE06-D3(BJ)": 1.5, "rev-vdW-DF2": 4.0, "RPBE": 3.3}, "spread_in_decades": 2.5}, {"celsius": 600, "log10_per_second": {"r²SCAN+rVV10": 3.9, "HSE06-D3(BJ)": 3.9, "rev-vdW-DF2": 5.8, "RPBE": 5.3}, "spread_in_decades": 1.9}, {"celsius": 800, "log10_per_second": {"r²SCAN+rVV10": 5.3, "HSE06-D3(BJ)": 5.4, "rev-vdW-DF2": 6.9, "RPBE": 6.5}, "spread_in_decades": 1.6}, {"celsius": 1000, "log10_per_second": {"r²SCAN+rVV10": 6.4, "HSE06-D3(BJ)": 6.4, "rev-vdW-DF2": 7.7, "RPBE": 7.4}, "spread_in_decades": 1.3}]}]}, "notes": ["HSE06-D3(BJ)'s values are less sure, since the program warned of the surface before the step, the saddle, the path's end and the adsorbed complex (dispersion reference change)."], "states": {"about": "All of these are r²SCAN+rVV10's, unless a key names another method. An atom's number is its place in the cell, and a bonded neighbour is any atom within about 1.3 times the sum of the covalent radii, which at a saddle can be a mere contact. Energies count from the surface before the step, with any arriving gas far away. An imaginary wavenumber is from DFT's curvature along a direction that the optimiser's model gave, so its size is a lower limit. Stiff vibrations are the harmonic ones above 1300 cm⁻¹, of the atoms around the reacting bonds alone. Bader's charges are left out where their basins were doubtful, and on a slab with covalent bonds between like atoms, where their signs can mislead. Löwdin's are on another scale, and are too positive by the electrons that their orbitals miss, as their mean shows. Atoms' moments are Hirshfeld's. A slab's gap and edges are those of the whole thin slab at its k-points, surface states and underside included, so they aren't the material's own. Those points omit Γ, so they can overstate even the slab's gap, and serve only to compare states. Where a molecule has no bound empty level, its LUMO is a state of its box. The dipole is the whole cell's, and is positive where its positive end is on top.", "in_order": [{"state": "the surface before the step", "is": "a minimum", "bonded_neighbours_Å": {"Si11": "Si12 2.34, Si23 2.39, Si27 2.39", "Si15": "Si27 2.33, Si31 2.33, Si16 2.34"}, "loewdin_charges_e": {"Si11": -0.12, "Si15": 0.24, "mean of all atoms": 0.04}, "gap_eV": {"r²SCAN+rVV10": 0.58, "HSE06-D3(BJ)": 0.96}, "band_edges_from_the_vacuum_eV": {"r²SCAN+rVV10": {"highest_filled": -5.34, "lowest_empty": -4.76}, "HSE06-D3(BJ)": {"highest_filled": -5.51, "lowest_empty": -4.55}}, "dipole_e_Å": -0.33}, {"state": "the arriving gas", "is": "a molecule of NH₃", "lengths_Å": {"N145–H146": 1.01}, "stiff_vibrations_per_cm": [1670, 1671, 3473, 3592, 3595], "bonded_neighbours_Å": {"N145": "H146 1.01, H147 1.01, H148 1.01", "H146": "N145 1.01"}, "loewdin_charges_e": {"N145": -0.82, "H146": 0.33, "mean of all atoms": 0.04}, "homo_lumo_gap_eV": {"r²SCAN+rVV10": 6.23, "HSE06-D3(BJ)": 6.76}}, {"state": "the adsorbed complex", "is": "a minimum off the path, the lowest that was found with the gas whole, which may lie at another site", "energy_eV": -1.66, "lengths_Å": {"N145–H146": 1.02, "N145–Si15": 1.95, "H146–Si15": 2.5}, "stiff_vibrations_per_cm": [1320, 1621, 1636, 3376, 3475, 3493], "bonded_neighbours_Å": {"Si15": "N145 1.95, Si27 2.35, Si31 2.35, Si16 2.41", "N145": "H148 1.02, H146 1.02, H147 1.02, Si15 1.95", "H146": "N145 1.02"}, "loewdin_charges_e": {"Si15": 0.34, "N145": -0.62, "H146": 0.37, "mean of all atoms": 0.04}, "gap_eV": {"r²SCAN+rVV10": 0.6, "HSE06-D3(BJ)": 0.97}, "dipole_e_Å": 0.23, "other_bonds_since_the_reactants": "Si15–N145 formed"}, {"state": "the path's start", "is": "a minimum", "energy_eV": -1.6, "lengths_Å": {"N145–Si11": 1.95, "H146–Si15": 3.39, "N145–H146": 1.02}}, {"state": "the saddle", "is": "a saddle", "energy_eV": -0.77, "lengths_Å": {"N145–Si11": 1.83, "H146–Si15": 1.77, "N145–H146": 1.5}, "angles_deg": {"H146–N145–Si11": 103, "N145–H146–Si15": 148}, "imaginary_wavenumber_per_cm": 1239, "stiff_vibrations_per_cm": [1556, 3461, 3554], "bonded_neighbours_Å": {"Si11": "N145 1.83, Si27 2.35, Si23 2.40, Si12 2.42", "Si15": "H146 1.77, Si16 2.36, Si27 2.37, Si31 2.39", "N145": "H147 1.02, H148 1.02, Si11 1.83", "H146": "Si15 1.77"}, "loewdin_charges_e": {"Si11": 0.41, "Si15": -0.09, "N145": -0.7, "H146": 0.13, "mean of all atoms": 0.04}, "gap_eV": {"r²SCAN+rVV10": 0.56, "HSE06-D3(BJ)": 0.91}, "dipole_e_Å": 0.09}, {"state": "the path's end", "is": "a minimum", "energy_eV": -2.2, "lengths_Å": {"N145–Si11": 1.72, "H146–Si15": 1.49, "N145–H146": 3.73}, "stiff_vibrations_per_cm": [1569, 2171, 3539, 3635], "bonded_neighbours_Å": {"Si11": "N145 1.72, Si27 2.36, Si23 2.37, Si12 2.41", "Si15": "H146 1.49, Si31 2.36, Si27 2.36, Si16 2.39", "N145": "H148 1.01, H147 1.01, Si11 1.72", "H146": "Si15 1.49"}, "loewdin_charges_e": {"Si11": 0.54, "Si15": 0.18, "N145": -0.86, "H146": -0.04, "mean of all atoms": 0.04}, "moments_muB": {"cell": 0.0, "Si16": -0.56, "Si12": 0.55}, "gap_eV": {"r²SCAN+rVV10": 0.57, "HSE06-D3(BJ)": 0.93}, "dipole_e_Å": -0.05}]}, "structures": {"about": "Positions in Å of the reacting groups and the atoms that hold them, with the vacuum along +z. The slab is periodic in its plane, so two bonded atoms may be printed a cell apart. The minima and saddles are r²SCAN+rVV10's.", "the path's start": "Si11 8.53 7.69 14.78; Si12 10.88 7.69 15.29; Si15 8.33 11.50 15.23; Si16 10.55 11.52 14.52; Si23 7.82 5.68 13.77; Si27 7.82 9.69 13.75; Si31 7.79 13.33 13.82; N145 7.72 7.74 16.56; H146 7.93 8.64 17.00; H147 8.11 7.00 17.14; H148 6.71 7.63 16.52", "the saddle": "Si11 8.51 7.84 14.92; Si12 10.90 7.73 15.28; Si15 8.35 11.36 15.10; Si16 10.63 11.49 14.51; Si23 7.80 5.78 13.91; Si27 7.85 9.64 13.55; Si31 7.74 13.32 13.87; N145 7.88 8.58 16.48; H146 8.03 10.05 16.24; H147 8.39 8.33 17.32; H148 6.89 8.48 16.66", "the path's end": "Si11 8.34 7.69 15.02; Si12 10.75 7.69 14.94; Si15 8.44 11.53 15.00; Si16 10.83 11.55 14.91; Si23 7.80 5.73 13.81; Si27 7.78 9.61 13.78; Si31 7.78 13.42 13.75; N145 7.79 7.84 16.65; H146 7.90 11.56 16.39; H147 7.99 7.11 17.31; H148 6.88 8.24 16.83"}, "notes_on_the_results": {"doubts": ["A further relaxation, which began with an unpaired electron on each lone dangling bond, lowered the path's end by 0.17 eV in r²SCAN+rVV10, and the values use that form. The way to it wasn't calculated, and any other state with two such bonds may be too high by about as much."]}, "run_times": ["relaxations with the learned potential PET-MAD and D3(BJ) (144 atoms): 34 s on 8 vCPUs (AMD EPYC).", "r²SCAN+rVV10 relaxation in our DFT code, with the learned potential PET-MAD choosing the steps, 10 runs (144 to 150 atoms): 44 to 346 s each on 16 vCPUs (AMD EPYC, Intel Xeon).", "r²SCAN+rVV10 single point in our DFT code, with a search for lower electronic states, 15 runs (144 to 148 atoms): 110 to 708 s each on 16 vCPUs (AMD EPYC, Intel Xeon).", "search for the step's paths with the learned potential PET-MAD and D3(BJ) (148 atoms): 1,309 s on 16 vCPUs (AMD EPYC).", "r²SCAN+rVV10 relaxation of a molecule in our DFT code, with the learned potential PET-MAD choosing the steps (4 atoms): 12 s on 8 vCPUs (AMD EPYC).", "r²SCAN+rVV10 single point of a molecule in our DFT code, with a search for lower electronic states (4 atoms): 13 s on 8 vCPUs (AMD EPYC).", "r²SCAN+rVV10 search for saddles and their ends in our DFT code, with the learned potential PET-MAD choosing the steps, 2 runs (148 atoms): 571 to 789 s each on 16 vCPUs (AMD EPYC, Intel Xeon).", "rev-vdW-DF2 single point of a molecule in our DFT code, with a search for lower electronic states (4 atoms): 10 s on 8 vCPUs (AMD EPYC).", "RPBE single point of a molecule in our DFT code, with a search for lower electronic states (4 atoms): 6 s on 8 vCPUs (AMD EPYC).", "HSE06-D3(BJ) single point of a molecule in our DFT code, with a search for lower electronic states (4 atoms): 11 s on 8 vCPUs (AMD EPYC).", "rev-vdW-DF2 single point in our DFT code, with a search for lower electronic states (144 atoms): 54 s on 16 vCPUs (AMD EPYC).", "RPBE single point in our DFT code, with a search for lower electronic states (144 atoms): 43 s on 16 vCPUs (AMD EPYC).", "HSE06-D3(BJ) single point in our DFT code, with a search for lower electronic states (144 atoms): 22 s on one H200.", "rev-vdW-DF2 single points on 3 structures in our DFT code, with a search for lower electronic states, 2 runs (148 atoms): 345 to 458 s each on 16 vCPUs (AMD EPYC, Intel Xeon).", "RPBE single points on 3 structures in our DFT code, with a search for lower electronic states, 2 runs (148 atoms): 281 to 283 s each on 16 vCPUs (AMD EPYC, Intel Xeon).", "HSE06-D3(BJ) single points on 3 structures in our DFT code, with a search for lower electronic states (148 atoms): 54 s on one H200.", "r²SCAN+rVV10 force constants by finite differences in our DFT code, 6 runs (144 to 148 atoms): 349 to 2,905 s each on 16 vCPUs (AMD EPYC, Intel Xeon).", "r²SCAN+rVV10 force constants by finite differences in our DFT code (4 atoms): 40 s on 8 vCPUs (AMD EPYC).", "HSE06-D3(BJ) single points on 3 structures in our DFT code, with a search for lower electronic states (148 atoms): 64 s on one H100."]}